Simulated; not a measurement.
{"series": "added N (1/4 for each (1×1) cell), on bare close-packed faces of the class: metal", "what_changes": "the material, and with it the slab's cell and thickness", "about": "These values are gathered from the members' own records, and the series may have further members that aren't given here. A pair of members is compared in the methods that have both. The methods disagree on it if two put it in opposite orders, each by more than any stated margin, and it's otherwise too close to tell if one is within that margin. Signs are counted likewise. A percentage is null where the mean size is within the margin. Agreement between methods doesn't show that they're right.", "quantities": [{"quantity": "the mean energy of 1/2 N₂(g) → N(surface), in eV", "methods_and_checks": ["r²SCAN+rVV10, on the lowest structures that a search on learned potentials and DFT's relaxations found. A mean or a change counts from the starting surface. RPBE and rev-vdW-DF2 are single points on the r²SCAN+rVV10 structures and lattice, and of those only rev-vdW-DF2 has dispersion. The cell keeps the untreated lattice, so a modified layer can be strained. Energies have no zero-point, thermal or spin–orbit terms, and none is a barrier. Against measurements, r²SCAN+rVV10 overbound atoms on metals by a mean 12% of their bonds (28% for halogens), where RPBE erred by 5%, and its shifts of levels were off by 38%. Both missed our marks."], "members": [{"member": "bare Ag(111), at 3.5 per nm²", "note": "Back bonds broken in the cell: 5. Added atoms that lie beneath a neighbour: 1.", "r²SCAN+rVV10": 2.67, "RPBE": 3.22, "rev-vdW-DF2": 2.73}, {"member": "bare Al(111), at 3.6 per nm²", "note": "Back bonds broken in the cell: 3. Added atoms that lie beneath a neighbour: 0.", "r²SCAN+rVV10": -1.7, "RPBE": -1.04, "rev-vdW-DF2": -1.56}, {"member": "bare Cu(111), at 4.6 per nm²", "note": "Back bonds broken in the cell: 6. Added atoms that lie beneath a neighbour: 0.", "r²SCAN+rVV10": 0.92, "RPBE": 1.64, "rev-vdW-DF2": 1.14}, {"member": "bare Ir(111), at 3.9 per nm²", "note": "The added atoms lie on the surface, and break none of its back bonds.", "r²SCAN+rVV10": -0.25, "RPBE": 0.26, "rev-vdW-DF2": -0.16}, {"member": "bare Rh(111), at 4.0 per nm²", "note": "The added atoms lie on the surface, and break none of its back bonds. Its own record lists a doubt.", "r²SCAN+rVV10": -0.49, "RPBE": 0.06, "rev-vdW-DF2": -0.39}, {"member": "bare Ru(0001), at 4.0 per nm²", "note": "The added atoms lie on the surface, and break none of its back bonds.", "r²SCAN+rVV10": -1.24, "RPBE": -0.63, "rev-vdW-DF2": -1.1}], "agreement": {"margin": 0.03, "all methods": {"on_each_member's_sign": {"agree": 4, "disagree": 2}, "on_each_pair's_order": {"agree": 15, "disagree": 0}}, "RPBE against r²SCAN+rVV10": {"on_each_member's_sign": {"agree": 4, "disagree": 2}, "on_each_pair's_order": {"agree": 15, "disagree": 0}, "mean_difference": 0.6, "mean_absolute_difference_as_percent_of_the_mean_size": 49.5, "mean_absolute_difference_in_changes_between_members_as_percent_of_their_mean_size": 5.0}, "rev-vdW-DF2 against r²SCAN+rVV10": {"on_each_member's_sign": {"agree": 6, "disagree": 0}, "on_each_pair's_order": {"agree": 15, "disagree": 0}, "mean_difference": 0.125, "mean_absolute_difference_as_percent_of_the_mean_size": 10.3, "mean_absolute_difference_in_changes_between_members_as_percent_of_their_mean_size": 3.5}}}, {"quantity": "the change of the work function, in eV", "methods_and_checks": [{"for": ["bare Ag(111), at 3.5 per nm²", "bare Al(111), at 3.6 per nm²", "bare Cu(111), at 4.6 per nm²"], "about": "r²SCAN+rVV10, on the lowest structures that a search on learned potentials and DFT's relaxations found. A mean or a change counts from the starting surface. RPBE and rev-vdW-DF2 are single points on the r²SCAN+rVV10 structures and lattice, and of those only rev-vdW-DF2 has dispersion. The cell keeps the untreated lattice, so a modified layer can be strained. Energies have no zero-point, thermal or spin–orbit terms, and none is a barrier. Against measurements, r²SCAN+rVV10 overbound atoms on metals by a mean 12% of their bonds (28% for halogens), where RPBE erred by 5%, and its shifts of levels were off by 38%. Both missed our marks. A rebuilt layer's shift of levels depends on the structure that its search ended in, which all the methods share. In 76 such layers a second search moved it by a mean 22% (0.24 eV) in r²SCAN+rVV10, and by up to 2 eV, with a change of sign. It moved 78 plain overlayers' shifts by a mean 4%, and seven of those by 0.05 to 0.5 eV."}, {"for": ["bare Ir(111), at 3.9 per nm²", "bare Rh(111), at 4.0 per nm²", "bare Ru(0001), at 4.0 per nm²"], "about": "r²SCAN+rVV10, on the lowest structures that a search on learned potentials and DFT's relaxations found. A mean or a change counts from the starting surface. RPBE and rev-vdW-DF2 are single points on the r²SCAN+rVV10 structures and lattice, and of those only rev-vdW-DF2 has dispersion. The cell keeps the untreated lattice, so a modified layer can be strained. Energies have no zero-point, thermal or spin–orbit terms, and none is a barrier. Against measurements, r²SCAN+rVV10 overbound atoms on metals by a mean 12% of their bonds (28% for halogens), where RPBE erred by 5%, and its shifts of levels were off by 38%. Both missed our marks."}], "members": [{"member": "bare Ag(111), at 3.5 per nm²", "r²SCAN+rVV10": 0.41, "RPBE": 0.4, "rev-vdW-DF2": 0.39}, {"member": "bare Al(111), at 3.6 per nm²", "r²SCAN+rVV10": 0.18, "RPBE": 0.15, "rev-vdW-DF2": 0.2}, {"member": "bare Cu(111), at 4.6 per nm²", "r²SCAN+rVV10": 0.25, "RPBE": 0.22, "rev-vdW-DF2": 0.26}, {"member": "bare Ir(111), at 3.9 per nm²", "r²SCAN+rVV10": 0.23, "RPBE": 0.21, "rev-vdW-DF2": 0.2}, {"member": "bare Rh(111), at 4.0 per nm²", "note": "Its own record lists a doubt.", "r²SCAN+rVV10": 0.41, "RPBE": 0.36, "rev-vdW-DF2": 0.34}, {"member": "bare Ru(0001), at 4.0 per nm²", "r²SCAN+rVV10": 0.32, "RPBE": 0.33, "rev-vdW-DF2": 0.31}], "agreement": {"margin": 0.03, "all methods": {"on_each_member's_sign": {"agree": 6, "disagree": 0}, "on_each_pair's_order": {"agree": 11, "disagree": 0, "too_close_to_tell": 4}}, "RPBE against r²SCAN+rVV10": {"on_each_member's_sign": {"agree": 6, "disagree": 0}, "on_each_pair's_order": {"agree": 12, "disagree": 0, "too_close_to_tell": 3}, "mean_difference": -0.0217, "mean_absolute_difference_as_percent_of_the_mean_size": 8.3, "mean_absolute_difference_in_changes_between_members_as_percent_of_their_mean_size": 21.0}, "rev-vdW-DF2 against r²SCAN+rVV10": {"on_each_member's_sign": {"agree": 6, "disagree": 0}, "on_each_pair's_order": {"agree": 11, "disagree": 0, "too_close_to_tell": 4}, "mean_difference": -0.0167, "mean_absolute_difference_as_percent_of_the_mean_size": 8.9, "mean_absolute_difference_in_changes_between_members_as_percent_of_their_mean_size": 33.0}}}]}